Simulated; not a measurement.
{"formula": "Zr2Cu3Al", "space_group": "P6_3/mmc", "property": "optical response and colour of a metal", "method": {"name": "r²SCAN", "program": "dft", "known_error": "In our tests on 21 metals, its reflectance near 633 nm missed the measured one by 4 percentage points in the median, but by 19 to 28 in copper, TiN and AuAl₂, and in an earlier test by 38 in VN."}, "notes": ["The spectrum is that of independent particles, without local fields or spin–orbit coupling. The free electrons' damping isn't calculated, but taken as 0.1 eV. The transitions between bands are smeared by 0.1 eV, and their lifetimes, which would smooth peaks and dips, are left out.", "A reflectance is a flat surface's at normal incidence, and the colour is that of its mirror reflection in daylight. They and ε are means over polarisations. The film is free-standing and has that mean ε, and the sunlight is AM1.5G. The sphere is far smaller than the wavelength, and a value for a range is a mean over photon energy.", "r²SCAN puts the filled d bands of Cu too high, so any transitions from them begin too low, in a true metal by some tenths of an eV. These are the figures of the magnetic order that is given, and can change much with that order. The plasma energy and colour can be far off if the moments are false.", "The lowest plasmon is taken as the first energy at which ε₁ rises through zero with an ε₂ under 2, or under 5 if that zero is sharp. The strongest peak of energy loss can lie far higher. Over 8 eV ε₁ often grazes zero, so the plasmon can be many eV wide, and another zero could have counted. Its energy hasn't been tested against measurement.", "The remaining notes are on the crystal's structure and ground state.", "r²SCAN can give a metal moments that are too large, or that the real one lacks, and can choose the wrong order."], "structure": {"cell": {"a": 5.169, "c": 8.135}, "sites": [["Zr", "4f", "1/3", "2/3", 0.0594], ["Cu", "6h", 0.8301, 0.6602, 0.25], ["Al", "2a", 0, 0, 0]], "relaxed_in": "r²SCAN", "starting_structure": "a calculated one from the Alexandria database"}, "values": {"unscreened_plasma_energy_of_free_electrons_eV": 3.74, "least_unscreened_plasma_energy_over_polarisations_eV": 3.68, "polarisation_of_plasmon_and_onset": "none, as they are those of the mean ε", "lowest_plasmon_eV": 15.93, "interband_onset_eV": null, "reflectance_percent": {"450 nm": 56, "550 nm": 56, "633 nm": 60, "650 nm": 60}, "permittivity_at_633_nm": {"ε1": -5.8, "ε2": 20}, "interband_ε2": {"0.5 eV": 60, "0.75 eV": 44, "1 eV": 45, "1.25 eV": 37, "1.5 eV": 27, "2 eV": 19, "3 eV": 9.1, "5 eV": 8.0}, "plasmonic_quality_−ε1/ε2_at_633_nm": 0.29, "colour_CIELAB": {"L*": 80, "a*": 1, "b*": 1, "C*": 2}, "sunlight_absorbed_by_an_opaque_piece_percent": 38, "daylight_through_a_10_nm_film_percent": 24, "width_of_hyperbolic_range_eV": 0.0, "absorption_of_a_small_sphere_in_water_um2_per_um3": {"400 to 700 nm": 19, "700 to 1350 nm": 4.5}, "mean_interband_ε2_from_800_to_2500_nm": 41}, "ground_state": {"method": "r²SCAN", "program": "dft", "energy_above_hull_meV_per_atom": 27, "magnetic_order": "ferromagnetic"}, "notes_on_the_results": {"notes": ["The free electrons' plasma energy is 3.74 eV (3.7 across c and 3.9 along c). The mean ε₁ first rises through zero at 0.77 eV, but with an ε₂ of 48 that is too damped to count as a plasmon. The lowest zero that is sharp, or has little loss, is the plasmon at 15.93 eV.", "The mean ε₂ of the transitions between bands is already over 1 at 0.3 eV, the lowest energy that is looked at, so no onset is given. A clear window, in which it stays under 1 just above the plasmon, is looked for only where the plasmon lies under 5 eV.", "At 633 nm, depending on the polarisation, it reflects 62% across c and 54% along c, a contrast of 8 points.", "The absorption of a small sphere of it in water has no strong, clear peak between 0.5 and 5 eV, but rises to 58 μm² per μm³ by 5 eV. The sphere's plasmon needs ε₁ near −3.5 and a small ε₂.", "From 5.46 eV to 6.13 eV, ε₁ is negative for one polarisation and positive for another, and that is the widest of several such stretches. But to count as hyperbolic it has to be larger in size than ε₂ in both, and no such range is 0.05 eV wide. Within that stretch it comes nearest at 5.72 eV, where ε is −1.0 + 6.9i across c and 1.5 + 6.4i along c."]}, "run_times": {"this_property": ["r²SCAN single point with independent-particle optics (12 atoms, 600 k-points, 167 bands, k·p interpolation between the k-points, spin-polarised): 70 s on 16 vCPUs (AMD EPYC)."]}}